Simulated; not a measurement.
{"formula": "Zr2Ir2Zn", "space_group": "Immm", "property": "Bader charges", "method": {"name": "r²SCAN, with Bader's analysis of the density", "program": "our DFT code", "known_error": "In our tests on over 100 crystals, our DFT code's and VASP's mean charges of an element differed by 0.01 e in the median, and by about 0.3 e at most, in perchlorates, where our DFT code's match a calculation with all the electrons."}, "notes": ["A Bader charge is not an oxidation state: in a salt it's usually smaller, and in an alloy it also counts how the atoms share the space.", "Our own script averages the atoms' charges, and gives any maximum of the density on a bond between two like atoms of a non-metal or metalloid to those atoms.", "Electrons between the atoms, as in an electride, count as an atom's unless the density has a maximum there.", "The values leave out spin–orbit coupling."], "values": {"mean_charges_e": {"Zr": 1.67, "Ir": -1.75, "Zn": 0.16}, "mean_basin_volumes_Å3": {"Zr": 13.9, "Ir": 23.9, "Zn": 13.8}}, "structure": {"cell": {"a": 4.186, "b": 5.597, "c": 7.628}, "sites": [["Zr", "4i", 0, 0, 0.3015], ["Ir", "4g", 0, 0.2626, 0], ["Zn", "2b", 0, 0.5, 0.5]], "relaxed_in": "r²SCAN", "starting_structure": "a calculated one, made by putting other elements into a structure from the Materials Project or the Crystallography Open Database and relaxing it with the learned potential PET-OMat"}, "ground_state": {"method": "r²SCAN", "program": "our DFT code", "energy_above_hull_meV_per_atom": 81, "magnetic_order": "none"}, "run_times": {"this_property": ["Our DFT code, r²SCAN single point with Bader charges (5 atoms, 1,152 k-points): 22 s on 4 vCPUs (AMD EPYC)."]}}